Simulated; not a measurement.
{"formula": "MgMn2WO6", "space_group": "P2_1/c", "property": "magnetic ordering temperature, exchange couplings and magnons", "method": {"name": "r²SCAN+U (U = 1.7 eV on Mn and 3 eV on W) fit to collinear orders' energies, with a classical Monte Carlo", "program": "The DFT code and UppASD 6.0.2", "known_error": "On oxides and fluorides with a U it was mostly too low, and came within a quarter of the measured ordering temperature for 7 of 9 in our first test but only 1 of 11 in a second, where it gave 0.1 to 2 times the measured one, and it was far too high for a ferromagnetic iodide."}, "notes": ["These values belong to the calculated collinear order, which may well not be the real one, and another order would have others.", "The couplings are from the energies of collinear orders, with the relaxed crystal held. 23 runs were made, in cells of up to 40 atoms. The k-meshes have 24 to 48 points.", "The model leaves out anisotropy, which can hold a collinear order against a small gain.", "The Curie–Weiss temperature is much rougher than an ordering temperature, and can have the wrong sign where couplings compete.", "A coupling's neighbours are the number of such pairs that an atom of its first site has, on average.", "With the same couplings, quantum spins S would have mean-field and Curie–Weiss temperatures (S + 1)/S times as large as these classical ones.", "With a U the couplings and magnons may still be too strong. Classical spins order too low, which can hide that in the temperature.", "The values leave out spin–orbit coupling.", "The remaining notes are on the crystal's structure and ground state.", "In our tests on oxides of divalent Mn or Ni, the gap in r²SCAN with a U was mostly too narrow, by up to 1.8 eV.", "With spin–orbit coupling a gap in r²SCAN+U is usually too narrow, so it needn't be nearer the real one than the gap without.", "r²SCAN+U can choose the wrong magnetic order, or give one to a crystal that really has none."], "caution": "Some of these results are doubtful; see the notes after them.", "values": {"neel_temperature_K": null, "mean_field_temperature_K": null, "curie_weiss_temperature_K": -85, "model_keeps_the_order": false, "magnon_bandwidth_meV": null, "mean_spins_with_what_they_induce_μB": {"Mn": 5.0}, "chief_couplings": [{"pair": "Mn–Mn", "distance_Å": 3.68, "neighbours": 2, "spins": "opposed", "J_meV": -0.58}, {"pair": "Mn–Mn", "distance_Å": 3.81, "neighbours": 1, "spins": "parallel", "J_meV": -1.08}, {"pair": "Mn–Mn", "distance_Å": 3.83, "neighbours": 2, "spins": "opposed", "J_meV": -2.96}, {"pair": "Mn–Mn", "distance_Å": 3.89, "neighbours": 1, "spins": "parallel", "J_meV": -2.47}, {"pair": "Mn–Mn", "distance_Å": 5.1, "neighbours": 2, "spins": "opposed", "J_meV": -2.4}, {"pair": "Mn–Mn", "distance_Å": 5.1, "neighbours": 2, "spins": "opposed", "J_meV": -2.03}, {"pair": "Mn–Mn", "distance_Å": 5.21, "neighbours": 2, "spins": "parallel", "J_meV": -0.5}, {"pair": "Mn–Mn", "distance_Å": 5.39, "neighbours": 2, "spins": "parallel", "J_meV": -0.67}, {"pair": "Mn–Mn", "distance_Å": 5.64, "neighbours": 2, "spins": "opposed", "J_meV": -0.14}, {"pair": "Mn–Mn", "distance_Å": 5.64, "neighbours": 2, "spins": "opposed", "J_meV": 0.07}, {"pair": "Mn–Mn", "distance_Å": 6.15, "neighbours": 1, "spins": "parallel", "J_meV": -0.04}, {"pair": "Mn–Mn", "distance_Å": 6.2, "neighbours": 1, "spins": "parallel", "J_meV": -0.32}, {"pair": "Mn–Mn", "distance_Å": 6.37, "neighbours": 1, "spins": "parallel", "J_meV": 0.43}]}, "structure": {"cell": {"a": 5.212, "b": 5.395, "c": 9.237, "beta": 124.37}, "sites": [["Mg", "2a", 0, 0, 0], ["Mn", "4e", 0.2578, 0.0499, 0.7472], ["W", "2d", 0.5, 0, 0.5], ["O", "4e", 0.1433, 0.0559, 0.2618], ["O", "4e", 0.2521, 0.6816, 0.0563], ["O", "4e", 0.3963, 0.2011, 0.0692]], "relaxed_in": "r²SCAN+U (U = 1.7 eV on Mn and 3 eV on W)", "starting_structure": "a calculated one from the Open Quantum Materials Database"}, "ground_state": {"method": "r²SCAN+U", "program": "dft", "energy_above_hull_meV_per_atom": 22, "magnetic_order": "antiferromagnetic"}, "notes_on_the_results": {"notes": ["They are fitted to E = −Σ J e·e over pairs of unit vectors, so a positive J favours parallel spins. There are 14 couplings, out to 6.4 Å, which take in those of longer bonds. Of the couplings, 1 is too small to tell from none, and taken as none. The fit misses the energies by 0.03 meV per spin, where those energies span 16 meV per spin.", "All of one atom's couplings add up to: Mn +10.3 meV. In such a sum each counts as positive where it favours this order. In the model, parallel spins lie 16 meV per spin above this order, with the structure held.", "Cooled in UppASD, the model ends in a spiral or canted state, 0.19 meV per spin below this order. That gain is 3.6% of the cooled state's energy. In that state the Mn–Mn pairs at 3.83 Å that are opposed in this order have a mean cosine of −0.62, and the Mn–Mn pairs at 5.39 Å that are parallel in this order have a mean cosine of −0.22.", "In a classical Monte Carlo (UppASD) the cooled state orders at 21 K, against 41 K in mean field. Since that state isn't the collinear order that was calculated, neither of its temperatures is given as a value."]}, "run_times": {"this_property": ["r²SCAN+U single point, 20 runs (spin-polarised): from 9 s (20 atoms, 48 k-points) to 31 s (40 atoms, 3×3×3 k-mesh) on 16 vCPUs, summing to 5.9 min.", "r²SCAN+U single point, 3 runs (20 atoms, 48 k-points, spin-polarised): 21 to 29 s each on 4 vCPUs (AMD EPYC), summing to 79 s.", "UppASD, classical Heisenberg Monte Carlo temperature scan with the model's ground state (4 spins and 42 couplings per cell, supercells of some thousands of spins): 27 s on 16 vCPUs (AMD EPYC).", "Together these used 1.8 vCPU-hours."]}}